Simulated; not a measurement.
{"formula": "AgZnGaTe3", "space_group": "Cm", "property": "point defect", "of": {"defect": "Al on Zn's site"}, "method": {"name": "HSE06 supercell at one k-point, with the atoms held where r²SCAN+rVV10 left them after a search in PBEsol, and corrected for its size", "program": "VASP 6.6.1, with our DFT code for the band gap and the permittivities, and pydefect 0.10.1 for the correction", "known_error": "Twenty donors' levels were 0.13 eV from measured ones on average, but the eight deeper than 0.1 eV were 0.3 off and the worst 1.2."}, "notes": ["Only the nearest neighbours are listed, so longer bonds may be left out.", "A shallow level's depth isn't the hybrid's own, since the model takes its mass and permittivity from the study in r²SCAN.", "The remaining notes are on the crystal's structure and ground state.", "r²SCAN+rVV10 puts Cu's and Ag's filled d levels too high, so such a compound's gap is typically 0.6 to 1.1 eV too narrow, and can close.", "With spin–orbit coupling a gap in r²SCAN+rVV10 is usually too narrow, so it needn't be nearer the real one than the gap without."], "caution": "Some of these results are doubtful; see the notes after them.", "values": {"host_band_gap_eV": 0.98, "stable_charges": [1, 0], "transition_levels": [{"charges": "+1/0", "above_valence_band_eV": 0.96, "below_conduction_band_eV": 0.01, "kind": "shallow donor"}]}, "structure": {"cell": {"a": 14.475, "b": 4.325, "c": 6.264, "beta": 115.54}, "sites": [["Ag", "2a", 0, 0, 0], ["Zn", "2a", 0.3327, 0, 0.3272], ["Ga", "2a", 0.6645, 0, 0.6748], ["Te", "2a", 0.1719, 0, 0.4286], ["Te", "2a", 0.4971, 0, 0.7254], ["Te", "2a", 0.8269, 0, 0.0819]], "relaxed_in": "r²SCAN+rVV10", "starting_structure": "a calculated one, made by putting other elements into a structure from the Materials Project or the Crystallography Open Database and relaxing it with the learned potential PET-OMat"}, "ground_state": {"method": "r²SCAN+rVV10", "program": "our DFT code", "energy_above_hull_meV_per_atom": 17, "magnetic_order": "none"}, "notes_on_the_results": {"notes": ["Charges from +1 to −1 were calculated, in a supercell of 48 atoms whose images lie 10.7 Å apart. There, at one mean-value k-point, away from Γ, VASP relaxed 14 defect structures with PBEsol, and then, with r²SCAN+rVV10, the best at each charge that the defect held. A relaxation stops, often at its first step in the second functional, once it is predicted to gain under 4 meV more in the first or 8 meV in the second, and that gain is counted. One that runs out of steps may have up to 50 meV left. The size correction (after Kumagai and Oba) uses a static permittivity of 10.5 to 11.2 by axis, from our DFT code's perturbation theory with r²SCAN. That functional gives this crystal a direct gap of only 0.53 eV, so the permittivity is a rough one, from a coarse k-mesh that avoids the points of high symmetry.", "VASP then ran HSE06 on two of the defect's structures and on the perfect cell, with the atoms held. Those are the states that were stable in r²SCAN or might become so, and the hybrid hasn't tested any other charge. The valence-band top is the perfect cell's highest level, moved by r²SCAN's step from its k-point to the true top, and the gap of 1.0 eV is HSE06's by our DFT code. These values leave out spin–orbit coupling, which narrows the ground state's gap by 0.11 eV.", "As the Fermi level rises through the gap, the defect's charge goes from +1 to 0. (+1/0) is shallow: no deeper state of its electron was found, and a hydrogen-like model with a calculated band mass of 0.12 free-electron masses binds it by roughly 0.014 eV. No negative state was found to be stable in the gap.", "Counting from the valence-band top, the study from r²SCAN+rVV10's energies, in the same gap, has (+1/0) shallow, about 0.014 eV from the conduction-band bottom by a hydrogen-like model.", "At a charge of +1, it has 4 Te at 2.62 to 2.68 Å, where Zn had 4 Te at 2.60 to 2.66 Å."]}, "run_times": {"this_property": ["Our DFT code, r²SCAN single point, 2 runs (6 atoms): 7 s (48 k-points) and 25 s (192 k-points) on 4 vCPUs (Intel Xeon).", "Our DFT code, r²SCAN single point with band energies, 3 runs (6 atoms, 135 k-points): from 12 s (bands at 4 k-points) to 43 s (bands at 204 k-points) on 4 vCPUs (Intel Xeon 6975P-C), summing to 71 s.", "Our DFT code, HSE06 single point with band energies (6 atoms, 100 k-points, bands at 3 k-points): 87 s on 16 vCPUs (AMD EPYC).", "Our DFT code, HSE06 single point (6 atoms, 100 k-points): 37 s on 16 vCPUs (AMD EPYC 9R45).", "Our DFT code, r²SCAN DFPT permittivity and Born charges with their ground state (6 atoms, 48 k-points): 2.8 min on 4 vCPUs (AMD EPYC 9R45).", "Our DFT code, r²SCAN DFPT Γ-point phonons with their ground state (6 atoms, 48 k-points): 9.1 min on 4 vCPUs (AMD EPYC 9R45).", "pydefect, finite-size charge corrections, 19 runs: 2 to 3 s each on 4 vCPUs (AMD EPYC), summing to 42 s.", "Its runs, timed or not, include those on the perfect crystal, and the semilocal search for the defect's structures."]}}